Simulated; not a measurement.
{"formula": "C12H6O3", "space_group": "C2/c", "property": "spin–orbit splittings at the band edges", "method": {"name": "r²SCAN with spin–orbit coupling", "program": "dft", "known_error": "In our tests on 11 semiconductors with no atom heavier than tellurium, r²SCAN's split-off energies were typically 5% under the measured ones (in Carrier and Wei, arXiv:cond-mat/0403409), while its gaps are usually too narrow, and its spin splittings have had only one test against measurement (Sakano et al., arXiv:1205.3005)."}, "notes": ["The bands, and so the gap, were made self-consistent with spin–orbit coupling, with no atom moved.", "The crystal has an inversion, which with time reversal keeps every level twofold, so no band's spins are split.", "Coordinates of k are in the reciprocal axes of the conventional cell.", "The remaining notes are on the crystal's structure and ground state.", "In a crystal of molecules, the gap in r²SCAN+rVV10 was typically 35 to 45% narrower than by G₀W₀ in our tests."], "structure": {"cell": {"a": 15.003, "b": 8.669, "c": 6.915, "beta": 116.89}, "sites": [["C", "8f", 0.0506, 0.0089, 0.2646], ["C", "8f", 0.0508, 0.2968, 0.2638], ["C", "8f", 0.0771, 0.4478, 0.271], ["C", "8f", 0.1013, 0.153, 0.278], ["C", "8f", 0.1168, 0.1044, 0.7835], ["C", "8f", 0.1942, 0.1151, 0.304], ["H", "8f", 0.1133, 0.2283, 0.7847], ["H", "8f", 0.1441, 0.5047, 0.2881], ["H", "8f", 0.2416, 0.3181, 0.6757], ["O", "4e", 0, 0.5404, 0.25], ["O", "8f", 0.2045, 0.0413, 0.808]], "relaxed_in": "r²SCAN+rVV10", "starting_structure": "a measured one from the Crystallography Open Database"}, "values": {"r²SCAN_gap_without_the_coupling_eV": 3.17, "r²SCAN_gap_with_the_coupling_eV": 3.17, "valence_top_at": "near k = (0, 0.5, 0)", "conduction_bottom_at": "near k = (0, 0.5, 0)", "valence_spin_splitting_meV": 0, "valence_spin_splitting_coefficient_α_eV_Å": 0, "conduction_spin_splitting_meV": 0, "conduction_spin_splitting_coefficient_α_eV_Å": 0}, "ground_state": {"method": "r²SCAN+rVV10", "program": "dft", "energy_above_hull_meV_per_atom": 368, "magnetic_order": "none"}, "notes_on_the_results": {"notes": ["Without the coupling, neither edge is a threefold level that lies clear of the other bands, so no split-off energy is given.", "The remaining notes are on the crystal's structure and ground state.", "Its volume ends 6% smaller than in the measured structure from which it began. The calculation leaves out thermal and zero-point expansion."]}, "run_times": {"this_property": ["r²SCAN single point (42 atoms, 30 k-points): 10 s on 4 vCPUs (AMD EPYC).", "r²SCAN single point (42 atoms, 126 k-points): 11 s on 16 vCPUs (AMD EPYC).", "r²SCAN single point with band energies, 3 runs (42 atoms, 30 k-points): from 9 s (bands at 77 k-points) to 14 s (bands at 34 k-points) on 16 vCPUs (AMD EPYC), summing to 33 s.", "r²SCAN+SOC single point with band energies (42 atoms, 30 k-points, with a search for the band edges over many further k-points): 13 s on 16 vCPUs (AMD EPYC).", "Together these used 16 vCPU-minutes."]}}